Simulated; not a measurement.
{"film": "amorphous Ga–Zn oxide (Ga:Zn = 1:2)", "defect": "one added H", "method": "Plane-wave PAW DFT in VASP 6.6.1, with the potentials In_d, Ga_d_GW, Zn, O and H, at 450 eV, in a periodic amorphous cell of about 72 metal atoms, made self-consistent at the one k-point (¼, ¼, ¼). Each run begins with a rough one in PBEsol, which in a charged cell gives a BRMIX warning, as it starts from neutral atoms. Every run is a single point at a structure that r²SCAN relaxed in our DFT code, in a cell that a learned potential had quenched. A defect's structure is a minimum from a search about one site. It needn't be the lowest there, nor its charge the stable one. The cell has one defect for about 100 O, and a uniform background cancels any charge. Its O are matched to the perfect film's by the least movement, which also names any vacant site, and a distance from the defect is from the nearest of that site and its H. r²SCAN and LAK are meta-GGAs, and HSE06 is a screened hybrid. A shift is a core electron's binding energy, as XPS sees it, less its element's mean in the perfect cell. An initial-state shift has no hole, and is that of the depth of r²SCAN's 1s level, for the metals too. A shift with the hole comes from the cost in total energy of taking an electron from one atom's O 1s, In 3d, Ga 2p or Zn 2p shell and out of the cell, while the valence electrons relax, without spin, and the atoms and the other core electrons are held. That cost less the 1s level's depth is set against its mean over eight O, or two atoms of that metal, drawn at random from the perfect cell, and the difference is added to the initial-state shift. A defect's cell is aligned with the perfect one on the levels of the half of the atoms that lie furthest from the defect. The atoms described are any hydroxyl's O, the nearest metal to any H on metal and, where electrons are trapped, the nearby metal or pair of metals whose spheres gain most s electrons in r²SCAN. Beside an H, those must also match the metals that hold the electrons in our DFT code. If that leaves no O or no metal, the most changed one is added, which is that within 4 Å whose 1s level the defect moves most, up or down. In, Ga and Zn count as bonded to O within 2.65, 2.35 and 2.5 Å, and to H within 2.45, 2.2 and 2.25, and H to O within 1.3.", "film's_making": "The film is modelled by 7 cubic, periodic and stoichiometric cells of 156 atoms, with no surface and no hydrogen of their own. A learned potential cooled each from a melt, at 30 K/ps from 1,900 to 700 K, at no pressure. Most compositions were cooled more slowly, but those like this one then tend to crystallise. 1 more of this film's cells was dropped for beginning to crystallise. r²SCAN relaxed the cells to zero pressure, though a cube keeps a shear stress of about 1 GPa, and aged them: it put a vacancy (neutral, and +2) or a proton at each O, or a hydride beside each metal atom, relaxed, undid that and relaxed again, and kept any form that was over 0.04 eV lower with no O–O or metal–metal bond. A wider search can still find lower ones. A sputtered or ALD film isn't made so, and its structure may differ.", "known_errors": "An initial-state shift can have the wrong sign beside a defect: in our first 450 or so defects, r²SCAN's hole added 0.4 to 1.0 eV at a hydroxyl, and took 0.3 to 1.0 eV from a metal with trapped electrons, 0.2 ± 0.1 from a hydride's metal and 0.1 ± 0.2 from an O beside a vacancy. Beside a charged defect that was alone, with no free carriers, the shifts would be roughly 0.2 eV higher for each positive charge and lower for each negative one, which can be 100% of them, and that isn't added. The few drawn atoms leave the zero of the shifts with a hole unsure by about 0.04 eV, or 8% of a shift of 0.5 eV. In five defects' cells, a cutoff of 600 eV or four k-points moved r²SCAN's shifts by at most 0.01 eV, or 2% of their mean size. Between gases, such shifts were within about 5% of those of PySCF with all electrons, though each metal had only two or three gases. No larger cell was tried, and no second code has repeated a film.", "lab_check": "Against hydroxyls' measured O 1s shifts in eight crystalline hydroxides and oxyhydroxides, r²SCAN's were 14% (0.16 eV) off on average, mostly too small, which passes our bar of 25%. LAK's and HSE06's were 12% off. In amorphous InGaZnO₄, ZnGa₂O₄ and ZnAl₂O₄, seven separations of O 1s from a metal's line, less the same in that metal's own oxide, were 92% (0.23 eV) off in r²SCAN, which misses that bar, though the sources themselves scatter by 0.1 to 0.3 eV. The shifts of metal–metal bonds in GaSe and InSe had the right sign and were 33% too small, but are too few for a test. No shift at a vacancy or a hydride was checked.", "series": "XPS shifts: added H atoms in amorphous Ga–Zn oxide (Ga:Zn = 1:2)", "cell": {"name": "cell 5, site 126", "atoms_with_no_defect": "Ga24 Zn48 O84", "side_Å": 12.67, "film's_density_g/cm³": 5.14}, "charge": "−1", "hydrogen_is": "a hydroxyl", "atoms_within_4_Å_of_the_defect_or_described_below,_by_their_numbers_in_this_cell,_xyz_in_Å": "H 156: 0.00 0.00 0.00; O 127: -0.68 -0.70 -0.23; O 126: 1.20 1.01 0.68; Zn 26: -2.26 0.16 0.75; Zn 70: 1.56 -0.69 1.67; Zn 62: -0.14 -1.33 -2.05; Zn 67: -0.54 -2.61 0.44; O 147: -1.48 1.80 1.44; Ga 8: 2.73 1.02 -0.33; Zn 60: 0.31 2.63 1.30; O 89: -1.46 2.11 -1.63; O 110: 1.39 -2.63 1.04; O 140: 1.76 -1.95 -1.89; O 118: 0.44 -0.61 3.25; O 108: 3.23 -0.65 0.60; O 148: -0.16 -0.01 -3.35; Zn 50: -1.09 0.70 3.14; O 128: 1.88 2.48 -1.56; Ga 10: 0.13 3.04 -1.74; Zn 51: -2.10 2.99 0.00; O 131: -0.44 -3.25 -1.62; O 73: -2.64 -0.35 2.62; O 129: -3.74 -0.48 -0.20; Zn 54: -1.82 1.00 -3.17; Zn 58: 2.84 -2.51 -0.27; O 107: 3.35 0.42 -2.07; Zn 25: -1.46 -4.37 1.69", "about_this_form": ["In r²SCAN this form's highest filled level lies over the conduction edge or within 0.3 eV of it, so in a larger cell the band may take its electrons.", "Its H is bonded as at charge +1, and metals nearby trap the two further electrons. Except in Ga-rich films with no In, such forms nearly always lie over their site's form at +1 in HSE06, even with the Fermi level at the conduction edge.", "The film doesn't go back once this defect is undone, so its changes include a lasting rearrangement."], "atoms": [{"line": "O 1s of atom 127", "is": "a hydroxyl's O", "neighbours_(and_how_many_O_each_metal_has)": "Zn at 2.00 Å (4 O), Zn at 2.03 Å (3 O), Zn at 2.05 Å (4 O); H at 0.998 Å", "from_the_defect_Å": 1.0, "in_the_perfect_film": "Zn at 1.94 Å (4 O), Zn at 1.94 Å (4 O), Zn at 1.97 Å (4 O), Zn at 2.03 Å (4 O)", "moved_from_there_Å": 0.79, "initial-state_shift_in_r²SCAN_eV": 0.51, "of_which_the_change_from_the_perfect_film_eV": 0.52, "shift_with_the_hole_eV": {"r²SCAN": 0.88, "LAK": 0.98, "HSE06": 0.86}}, {"line": "Zn 2p of atom 67", "is": "a metal with a share of the trapped electrons", "neighbours": "O at 2.02, 2.03 and 2.16 Å; nearest metal Zn at 2.34 Å", "from_the_defect_Å": 2.7, "in_the_perfect_film": "O at 1.94, 1.95, 1.97 and 2.05 Å; nearest metal Zn at 2.74 Å", "moved_from_there_Å": 0.58, "s_electrons_gained_in_r²SCAN": 0.1, "initial-state_shift_in_r²SCAN_eV": 0.36, "of_which_the_change_from_the_perfect_film_eV": 0.09, "shift_with_the_hole_eV": {"r²SCAN": -0.32, "LAK": -0.3, "HSE06": -0.46}}, {"line": "Zn 2p of atom 25", "is": "a metal with a share of the trapped electrons", "neighbours": "O at 1.91, 2.05 and 2.31 Å; nearest metal Zn at 2.34 Å", "from_the_defect_Å": 4.9, "in_the_perfect_film": "O at 1.86, 1.90 and 1.93 Å; nearest metal Zn at 2.91 Å", "moved_from_there_Å": 0.68, "s_electrons_gained_in_r²SCAN": 0.06, "initial-state_shift_in_r²SCAN_eV": 0.27, "of_which_the_change_from_the_perfect_film_eV": -0.6, "shift_with_the_hole_eV": {"r²SCAN": -0.41, "LAK": -0.42, "HSE06": -0.55}}], "other_atoms_within_4_Å": {"columns": "the atom (and its neighbours), its distance from the defect in Å, its initial-state shift in r²SCAN, and the change in that from the perfect film, in eV", "rows": ["O 126 (GaZn2) 1.71 -0.39 0.30", "Zn 26 (4 O) 2.39 -0.59 0.05", "Zn 70 (4 O) 2.39 0.10 0.15", "Zn 62 (4 O) 2.45 0.00 0.03", "O 147 (Zn4) 2.74 -0.76 0.04", "Ga 8 (5 O) 2.94 -0.04 0.13", "Zn 60 (4 O) 2.95 -0.49 0.04", "O 89 (GaZn2) 3.04 -0.50 -0.01", "O 110 (Zn4) 3.15 -0.26 -0.44", "O 140 (Ga2Zn2) 3.23 -0.09 -0.16", "O 118 (Zn4) 3.34 0.41 0.06", "O 108 (GaZn3) 3.35 -0.32 0.02", "O 148 (GaZn2) 3.36 -0.22 0.10", "Zn 50 (4 O) 3.40 -0.34 0.11", "O 128 (Ga3) 3.48 -0.13 0.06", "Ga 10 (4 O) 3.51 -0.17 0.03", "Zn 51 (4 O) 3.65 -0.24 0.02", "O 131 (Ga2Zn2) 3.65 -0.04 0.12", "O 73 (GaZn2) 3.73 -0.96 0.05", "O 129 (GaZn2, was GaZn3) 3.77 -0.43 -0.21", "Zn 54 (4 O) 3.79 -0.61 0.10", "Zn 58 (5 O) 3.80 -0.27 -0.15", "O 107 (Ga3) 3.96 0.34 -0.01"]}, "initial-state_shifts_in_r²SCAN_of_the_cell's_83_O_other_than_a_hydroxyl's": {"mean_change_from_the_perfect_film_of_the_13_within_4_Å_eV": -0.01, "greatest_eV": {"here": 0.81, "at_the_same_sites_in_the_perfect_film": 0.82}, "number_over_+0.8_eV": {"here": 1, "at_the_same_sites_in_the_perfect_film": 1}}, "rough_addition_to_the_shifts_beside_the_defect_if_it_were_alone,_with_no_background_or_free_carriers,_as_a_point_charge_in_the_film's_calculated_static_permittivity_eV": -0.26, "mean_seconds_for_one_hole_on_16_vCPUs,_with_the_last_two_starting_from_r²SCAN's_orbitals": {"the start in PBEsol": 194, "r²SCAN": 238, "LAK": 223, "HSE06": 2013}, "run_times": ["r²SCAN ground state, with core levels and field gradients, in VASP, 2 runs (156 to 157 atoms): 498 to 606 s each on 16 vCPUs (AMD EPYC).", "single points with a core hole in r²SCAN, then LAK, then HSE06, in VASP, 3 runs (157 atoms): 2,143 to 2,951 s each on 16 vCPUs (AMD EPYC, Intel Xeon).", "LAK ground state, with core levels and field gradients, in VASP (157 atoms): 494 s on 16 vCPUs (Intel Xeon).", "HSE06 ground state, with core levels and field gradients, in VASP (157 atoms): 2,755 s on 16 vCPUs (Intel Xeon)."]}